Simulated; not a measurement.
{"formula": "V2(PO4)(P2O7)", "space_group": "P-1", "property": "band gap", "method": {"name": "HSE06, without phonons or spin–orbit coupling", "program": "dft", "known_error": "In our tests on seven magnetic oxides of Ti or V, HSE06's gap was 0.9 to 2.2 eV wider than the measured one."}, "notes": ["The least direct gap is taken within one spin.", "HSE06's band edges were sought on its k-mesh, at points where the ground state's bands lie at or near their edges, and where its own levels pointed to a narrower gap. So a place that symmetry doesn't fix is usually taken from those bands, and is only rough.", "HSE06 can hold up moments and open a false gap in a compound that is really a metal, as many with one d electron or a mixed valence are.", "Coordinates of k are in the reciprocal axes of the conventional cell.", "The remaining notes are on the crystal's structure and ground state.", "r²SCAN+U can choose the wrong magnetic order, or give one to a crystal that really has none.", "With a U, an order of the d orbitals can distort a crystal far more than it really does."], "caution": "The crystal's structure or ground state is in some doubt; see the notes after the results.", "values": {"band_gap_eV": 1.4, "gap_type": "indirect, but nearly direct", "valence_top_at": "near k = (0.43, 0.3, 0.22)", "conduction_bottom_at": "near k = (0.19, −0.12, 0.08)", "least_direct_gap_eV": 1.42, "least_direct_gap_at": "Γ", "sizes_of_the_largest_moments_within_atomic_spheres_μB": {"V": 1.5}}, "structure": {"cell": {"a": 7.157, "b": 7.18, "c": 8.823, "alpha": 70.61, "beta": 71.27, "gamma": 71.92}, "sites": [["V", "2i", 0.1096, 0.1418, 0.036], ["V", "2i", 0.3679, 0.3871, 0.4585], ["P", "2i", 0.0401, 0.4567, 0.2532], ["P", "2i", 0.3237, 0.9503, 0.7115], ["P", "2i", 0.4578, 0.8336, 0.2093], ["O", "2i", 0.0108, 0.6415, 0.0988], ["O", "2i", 0.0519, 0.2661, 0.2058], ["O", "2i", 0.1399, 0.5172, 0.6029], ["O", "2i", 0.1471, 0.9666, 0.8713], ["O", "2i", 0.2361, 0.4542, 0.2852], ["O", "2i", 0.2555, 0.8973, 0.164], ["O", "2i", 0.2783, 0.125, 0.5677], ["O", "2i", 0.3657, 0.222, 0.9316], ["O", "2i", 0.3808, 0.7432, 0.6829], ["O", "2i", 0.4618, 0.6644, 0.3702], ["O", "2i", 0.4865, 0.0269, 0.2418]], "relaxed_in": "r²SCAN+U (U = 1 eV on V)", "starting_structure": "a calculated one from the Materials Project"}, "ground_state": {"method": "r²SCAN+U", "program": "dft", "energy_above_hull_meV_per_atom": 8, "band_gap_eV": 0.27, "magnetic_order": "ferromagnetic", "kind_of_order_is_decided_in_this_method": false}, "notes_on_the_results": {"notes": ["Both edges belong to the majority spin.", "The remaining notes are on the crystal's structure and ground state.", "The crystal's relaxation began in space group C2/c with 32 atoms in the primitive cell, and didn't keep that symmetry.", "The magnetic order is undecided, since an order that lay near or below parallel spins in rougher runs has no final run on this structure."]}, "run_times": {"this_property": ["HSE06 single point with band energies, 2 runs (32 atoms, 3×3×3 k-mesh, spin-polarised): 3.1 min (bands at 13 k-points) and 3.2 min (bands at 7 k-points) on 16 vCPUs (AMD EPYC)."]}}